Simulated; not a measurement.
{"material": "amorphous SiO₂/largely crystalline HfO₂ with an oxide layer of 50% Ag and 50% Mg", "family": "dipole layers between amorphous silica and largely crystalline hafnia", "design": {"dopant": "Mg", "codopant": "Ag", "share": 50}, "added_cations_1e14_per_cm2": {"Ag": 3.63, "Mg": 3.63}, "method": "Learned potentials made this structure. NEP89 quenched the two films, and PET-MAD relaxed them, and then, with every mass set to 25 u, melted the middle of the stack at 5000 K, held it at 3200 K for 4.5 ps, cooled it to 1400 K in 9 ps and then to 100 K, and relaxed it. r²SCAN at 500 eV (PAW, Γ point, dipole correction) then relaxed it for up to 12 steps, towards 0.12 eV/Å. Atoms tagged 0 stayed where the potentials put them, and those tagged 2 moved as one body. The undoped stacks' and crystalline oxides' values were calculated beforehand in the DFT code, with the same PAW files. A threshold shift is the vacuum step of a blank, which is the same stack with a layer of HfO₂, less this stack's.", "check_against_measurements": "This method missed its check: for six elements, differences between mean shifts were 0.32 V off, where 0.25 was allowed and predicting no change gives 0.44. That supports a large change's direction, and not its size. The other quantities are unchecked. No measured shift was compared for Ag.", "limits": "There is no silicon channel, gate metal or fixed charge, and the layer was put at the interface by hand. The potentials have no explicit long-range electrostatics. PET-MAD's energies favour large dipoles more than r²SCAN's do, so it probably exaggerates differences between layers. The slab's free faces can set its gap. The melt's height is fixed by an assumed volume for each oxide, which the added thickness mostly repeats.", "note": "This is one small glass. Its step scatters from glass to glass by 0.6 to 1.2 V, depending on the layer, so only the mean of many is a prediction. A state's shares are as the DFT code divides it among the atoms, and another division would give other shares.", "zero_of_the_shifts": "The blank only adds HfO₂ to HfO₂, which should shift nothing, yet its vacuum step lies 0.26 ± 0.05 V from that of the stack with no layer, for an unknown cause. So the zero of these shifts is unsure by about that much, and those from the blank were mostly more negative than the measured ones.", "threshold_shift_of_all_cells_V": {"mean": -0.776, "standard_error": 0.081, "cells": 123, "mean_from_the_stack_with_no_layer": -0.506}, "r2SCAN": {"vacuum_step_hafnia_less_silica_eV": -0.723, "slab_gap_eV": 2.882, "highest_filled_state_shares": {"O": 0.49, "Si": 0.01, "Hf": 0.02, "Ag": 0.48, "Mg": 0.0}, "lowest_empty_state_shares": {"O": 0.43, "Si": 0.04, "Hf": 0.04, "Ag": 0.48, "Mg": 0.01}, "threshold_shift_V": -1.068, "largest_force_left_eV_per_angstrom": 0.091, "dopants": {"Ag": {"effective_coordination_number": 3.84, "oxygen_bond_angstrom": 2.365, "share_of_its_oxygens_on_Si": 0.6, "share_of_its_oxygens_on_Hf": 0.8}, "Mg": {"effective_coordination_number": 4.26, "oxygen_bond_angstrom": 2.04, "share_of_its_oxygens_on_Si": 0.27, "share_of_its_oxygens_on_Hf": 0.73}}, "Si_O_Si_bridges": 43, "oxygens_on_one_Si": 10, "O_O_bonds": 0}, "structure_from_the_learned_potentials": {"cell_angstrom": [10.5, 10.5, 28.0], "elements": "O O Si O Si O Si O O O O Si O Si O O Si O O O O O O Si O O O O Si O O O Si Si Si O O Si O O Si O Si O O Si Si O O Si O Si Si O Si Si O O O O O O O O O O O Si O O Si Si Hf O O Hf O Hf Hf O O O O O O Hf O Hf O O O O O Hf Hf O Hf Hf O O Hf Hf O O Hf Hf Hf O O Hf O Hf O O O O O O Hf Hf O O O Hf O Hf O O O O O O O O O O O O Hf O O O Hf Hf Ag Mg Ag O O Mg O Mg Mg O O O Ag Ag", "tags": "11100011000100101010111111001111011110100100110001010000101110011011010122222211221222221121222212211121121121211122221212121121112111112112112111111111111111", "positions_angstrom": [[2.612, 2.127, 12.893], [3.288, 5.729, 9.874], [0.835, 7.662, 12.804], [10.055, 2.446, 8.902], [4.059, 4.326, 5.952], [10.076, 6.903, 7.744], [2.596, 7.022, 10.556], [0.153, 0.79, 12.351], [9.13, 8.247, 5.865], [6.52, 6.773, 7.707], [8.006, 0.011, 5.797], [4.659, 9.27, 10.422], [5.602, 4.932, 5.886], [1.937, 6.441, 5.644], [1.349, 7.496, 9.656], [5.473, 0.71, 6.534], [6.495, 7.233, 14.175], [7.048, 4.171, 7.939], [7.399, 4.371, 12.567], [9.766, 10.467, 7.65], [9.364, 0.222, 10.09], [5.256, 8.25, 9.327], [4.154, 0.294, 10.048], [3.96, 1.681, 9.171], [5.377, 2.288, 8.698], [10.02, 6.776, 13.127], [3.003, 5.303, 5.106], [2.064, 6.485, 7.269], [9.862, 10.131, 11.525], [5.112, 3.078, 12.343], [1.221, 4.4, 8.96], [7.035, 7.225, 12.521], [3.913, 1.186, 6.378], [7.262, 8.578, 11.611], [6.455, 3.376, 9.2], [5.882, 9.44, 11.507], [1.858, 6.607, 11.968], [9.46, 9.825, 6.16], [5.849, 4.527, 10.249], [7.665, 1.368, 7.992], [1.809, 9.397, 5.901], [7.706, 7.929, 10.119], [6.841, 5.403, 6.883], [6.835, 9.361, 7.91], [4.798, 1.343, 14.256], [0.045, 3.703, 9.888], [6.793, 7.977, 8.766], [0.389, 10.054, 5.376], [3.007, 0.001, 5.669], [4.096, 2.59, 13.526], [3.948, 2.685, 5.66], [2.84, 4.423, 8.94], [1.074, 7.456, 8.104], [0.328, 6.162, 5.339], [9.141, 1.09, 8.666], [9.542, 6.713, 6.217], [4.559, 8.669, 18.492], [3.537, 4.511, 7.433], [3.235, 3.022, 9.743], [7.212, 2.629, 10.488], [9.489, 4.762, 10.416], [3.166, 1.264, 7.824], [1.465, 8.93, 7.464], [0.804, 3.055, 11.21], [3.437, 8.351, 10.991], [2.218, 7.992, 5.139], [0.408, 8.873, 11.789], [6.407, 3.656, 11.54], [8.254, 5.712, 6.104], [0.228, 2.789, 13.876], [6.946, 0.243, 7.04], [0.967, 2.212, 12.562], [9.75, 8.81, 22.457], [2.747, 2.312, 20.888], [7.996, 4.716, 22.883], [7.999, 0.902, 21.368], [9.745, 2.314, 20.885], [4.498, 0.902, 21.371], [9.617, 7.411, 18.646], [9.409, 6.389, 16.959], [2.747, 7.56, 20.871], [0.999, 9.954, 22.889], [7.45, 6.136, 14.87], [8.002, 9.958, 22.889], [9.749, 5.033, 21.069], [6.249, 8.811, 22.461], [6.247, 10.287, 21.079], [1.0, 6.148, 21.351], [8.097, 3.622, 18.371], [6.341, 0.64, 17.071], [4.495, 9.958, 22.894], [0.593, 0.358, 15.388], [9.754, 7.56, 20.869], [2.749, 3.566, 22.469], [6.248, 3.569, 22.465], [7.996, 2.272, 22.84], [9.84, 2.672, 18.851], [9.747, 3.566, 22.467], [9.75, 10.287, 21.073], [4.523, 1.281, 19.245], [3.336, 8.037, 15.437], [4.625, 4.808, 16.361], [4.5, 2.27, 22.845], [3.31, 6.474, 16.745], [6.104, 7.364, 18.783], [0.999, 0.901, 21.367], [9.49, 1.689, 15.162], [0.996, 6.738, 19.123], [0.998, 7.512, 22.827], [7.879, 5.011, 16.928], [0.999, 4.71, 22.885], [2.886, 7.398, 18.619], [3.843, 3.854, 14.572], [7.598, 8.604, 18.235], [6.249, 5.034, 21.063], [8.001, 7.518, 22.822], [6.244, 2.313, 20.884], [2.75, 5.03, 21.071], [1.055, 0.015, 17.293], [7.999, 6.151, 21.349], [10.041, 9.308, 18.036], [4.5, 4.715, 22.885], [7.978, 6.29, 19.238], [2.748, 8.809, 22.459], [8.057, 1.118, 19.266], [8.23, 10.38, 17.7], [0.994, 2.267, 22.842], [4.4, 6.239, 19.293], [6.726, 8.814, 14.472], [8.958, 3.686, 15.663], [6.25, 7.563, 20.87], [7.626, 1.713, 14.281], [0.978, 1.059, 19.204], [4.466, 9.614, 15.701], [1.038, 3.591, 18.586], [9.758, 1.452, 17.23], [4.502, 7.517, 22.822], [2.178, 8.773, 17.143], [2.755, 2.446, 18.749], [2.748, 10.285, 21.075], [4.028, 3.683, 17.797], [2.775, 1.076, 17.278], [4.499, 6.149, 21.35], [6.387, 0.22, 15.061], [2.797, 5.261, 13.355], [6.347, 2.22, 18.858], [2.662, 0.348, 14.693], [8.463, 9.522, 12.155], [4.885, 6.926, 14.492], [8.725, 5.712, 11.917], [1.772, 8.045, 14.098], [7.369, 3.691, 14.38], [4.467, 10.473, 17.659], [6.324, 3.88, 15.995], [8.439, 10.345, 15.69], [6.089, 6.045, 17.264], [10.345, 5.13, 14.602], [9.158, 8.096, 15.284]]}, "structure_after_r2SCAN": {"cell_angstrom": [10.5, 10.5, 28.0], "elements": "O O Si O Si O Si O O O O Si O Si O O Si O O O O O O Si O O O O Si O O O Si Si Si O O Si O O Si O Si O O Si Si O O Si O Si Si O Si Si O O O O O O O O O O O Si O O Si Si Hf O O Hf O Hf Hf O O O O O O Hf O Hf O O O O O Hf Hf O Hf Hf O O Hf Hf O O Hf Hf Hf O O Hf O Hf O O O O O O Hf Hf O O O Hf O Hf O O O O O O O O O O O O Hf O O O Hf Hf Ag Mg Ag O O Mg O Mg Mg O O O Ag Ag", "tags": "11100011000100101010111111001111011110100100110001010000101110011011010122222211221222221121222212211121121121211122221212121121112111112112112111111111111111", "positions_angstrom": [[2.502, 2.083, 12.739], [3.267, 5.727, 9.865], [0.704, 7.638, 12.694], [10.055, 2.446, 8.902], [4.059, 4.326, 5.952], [10.076, 6.903, 7.744], [2.579, 7.019, 10.546], [0.036, 0.822, 12.267], [9.13, 8.247, 5.865], [6.52, 6.773, 7.707], [8.006, 0.011, 5.797], [4.638, 9.269, 10.415], [5.602, 4.932, 5.886], [1.937, 6.441, 5.644], [1.35, 7.52, 9.644], [5.473, 0.71, 6.534], [6.32, 7.127, 14.036], [7.048, 4.171, 7.939], [7.328, 4.349, 12.486], [9.766, 10.467, 7.65], [9.264, 0.205, 10.064], [5.249, 8.254, 9.321], [4.133, 0.295, 10.043], [3.94, 1.685, 9.172], [5.339, 2.295, 8.65], [9.893, 6.752, 12.999], [3.003, 5.303, 5.106], [2.064, 6.485, 7.269], [9.775, 10.122, 11.488], [5.014, 3.084, 12.276], [1.203, 4.414, 8.921], [6.932, 7.155, 12.408], [3.913, 1.186, 6.378], [7.211, 8.555, 11.6], [6.418, 3.368, 9.17], [5.852, 9.447, 11.5], [1.768, 6.595, 11.904], [9.46, 9.825, 6.16], [5.791, 4.52, 10.196], [7.665, 1.368, 7.992], [1.809, 9.397, 5.901], [7.707, 7.944, 10.108], [6.841, 5.403, 6.883], [6.835, 9.361, 7.91], [4.641, 1.265, 14.076], [-0.004, 3.747, 9.835], [6.793, 7.977, 8.766], [0.389, 10.054, 5.376], [3.007, 0.001, 5.669], [3.96, 2.541, 13.402], [3.948, 2.685, 5.66], [2.822, 4.424, 8.931], [1.074, 7.456, 8.104], [0.328, 6.162, 5.339], [9.141, 1.09, 8.666], [9.542, 6.713, 6.217], [4.327, 8.575, 18.243], [3.537, 4.511, 7.433], [3.207, 3.023, 9.736], [7.138, 2.6, 10.455], [9.404, 4.796, 10.297], [3.166, 1.264, 7.824], [1.465, 8.93, 7.464], [0.722, 3.134, 11.178], [3.43, 8.333, 10.993], [2.218, 7.992, 5.139], [0.329, 8.878, 11.697], [6.322, 3.636, 11.487], [8.254, 5.712, 6.104], [0.144, 2.804, 13.808], [6.946, 0.243, 7.04], [0.861, 2.232, 12.487], [9.511, 8.693, 22.214], [2.508, 2.195, 20.645], [7.756, 4.599, 22.641], [7.76, 0.785, 21.126], [9.506, 2.198, 20.642], [4.258, 0.785, 21.129], [9.397, 7.322, 18.42], [9.236, 6.297, 16.738], [2.508, 7.443, 20.629], [0.759, 9.837, 22.646], [7.254, 6.019, 14.736], [7.762, 9.842, 22.647], [9.51, 4.916, 20.826], [6.01, 8.694, 22.218], [6.008, 10.17, 20.836], [0.761, 6.031, 21.109], [7.887, 3.524, 18.201], [6.144, 0.545, 16.847], [4.256, 9.841, 22.651], [0.391, 0.279, 15.152], [9.514, 7.444, 20.626], [2.51, 3.449, 22.227], [6.009, 3.452, 22.222], [7.757, 2.156, 22.598], [9.617, 2.563, 18.625], [9.508, 3.45, 22.224], [9.511, 10.17, 20.83], [4.285, 1.148, 19.005], [3.176, 7.955, 15.274], [4.423, 4.708, 16.236], [4.261, 2.154, 22.602], [3.089, 6.359, 16.538], [5.869, 7.306, 18.557], [0.76, 0.784, 21.124], [9.302, 1.65, 14.969], [0.763, 6.623, 18.899], [0.759, 7.395, 22.584], [7.668, 4.957, 16.811], [0.76, 4.593, 22.642], [2.649, 7.281, 18.399], [3.657, 3.77, 14.461], [7.394, 8.517, 18.038], [6.009, 4.917, 20.821], [7.762, 7.401, 22.58], [6.005, 2.196, 20.642], [2.511, 4.914, 20.828], [0.841, -0.084, 17.051], [7.76, 6.034, 21.107], [9.839, 9.2, 17.794], [4.261, 4.598, 22.643], [7.749, 6.17, 18.964], [2.509, 8.692, 22.217], [7.83, 1.001, 19.03], [8.033, 10.279, 17.47], [0.755, 2.15, 22.599], [4.175, 6.145, 19.054], [6.561, 8.703, 14.335], [8.767, 3.612, 15.534], [6.011, 7.447, 20.628], [7.445, 1.677, 14.09], [0.759, 0.937, 18.966], [4.291, 9.54, 15.476], [0.81, 3.471, 18.331], [9.553, 1.338, 17.012], [4.263, 7.4, 22.58], [1.98, 8.682, 16.943], [2.519, 2.322, 18.523], [2.509, 10.168, 20.833], [3.815, 3.582, 17.655], [2.55, 0.992, 17.018], [4.26, 6.033, 21.107], [6.214, 0.14, 14.855], [2.576, 5.189, 13.306], [6.117, 2.102, 18.614], [2.472, 0.215, 14.447], [8.401, 9.504, 12.16], [4.702, 6.842, 14.283], [8.614, 5.695, 11.819], [1.61, 8.038, 13.986], [7.183, 3.654, 14.284], [4.25, 10.385, 17.412], [6.123, 3.774, 15.896], [8.254, 10.275, 15.458], [5.867, 5.998, 17.042], [10.251, 5.097, 14.56], [9.014, 8.046, 15.071]]}, "run_times": ["melt and quench of 2 cells with the learned potential PET-MAD, 64 runs (158 atoms): 2,712 to 5,168 s each on 4 vCPUs (AMD EPYC, Intel Xeon).", "r²SCAN relaxation, 124 runs (158 atoms): 103 to 993 s each on 16 vCPUs (AMD EPYC, Intel Xeon).", "HSE06 single point, 3 runs (158 atoms): 887 to 1,082 s each on 16 vCPUs (Intel Xeon)."]}